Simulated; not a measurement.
{"formula": "Hf4Mn3Cu", "space_group": "Pmmm", "property": "magnetic ground state among collinear orders", "method": {"name": "r²SCAN", "program": "dft", "known_error": "On metals of V to Ni other than oxides and halides in our tests, it told rightly whether a magnet has a net moment or is an antiferromagnet in 82 of 96, made strong magnets' net moments 14% too large on average, and gave moments to 13 of 22 that have no magnetic order. Its competing phases and elements may have used any of our builds. Put on one zero, their energies agreed within 0.13 meV per atom in nine of ten, but about one magnetic run in fifty ended in another state."}, "notes": ["The moments are spins alone, and a site's is that within a sphere whose radius is about 0.4 of its atom's shortest bond.", "A label such as Hf1 counts that element's sites, in the structure's order.", "The values with spin–orbit coupling rest on a further run, with no atom moved and the spins started along c. All the others leave it out.", "Moments that are too large can reverse the polarisation's sign, as they do in iron.", "In our tests r²SCAN made most magnetic metals' net moments too large, a few by over half. A weak moment can be several times too large, and even a large one may not be real.", "r²SCAN's large moments on Mn made several metals' volumes over 5% too large in our tests."], "caution": "Some of these results are doubtful; see the notes after them.", "structure": {"cell": {"a": 3.278, "b": 4.585, "c": 9.187}, "sites": [["Hf", "1a", 0, 0, 0], ["Hf", "1c", 0, 0, 0.5], ["Hf", "2r", 0, 0.5, 0.2531], ["Mn", "1f", 0.5, 0.5, 0], ["Mn", "2s", 0.5, 0, 0.2418], ["Cu", "1h", 0.5, 0.5, 0.5]], "relaxed_in": "r²SCAN", "starting_structure": "a calculated one from the Alexandria database"}, "values": {"magnetic_order": "ferromagnetic", "kind_of_order_is_decided_in_this_method": true, "net_moment_μB_per_formula_unit": 5.69, "magnetisation_T": 0.48, "site_moments_μB": {"Hf1": -0.49, "Hf2": -0.4, "Hf3": -0.43, "Mn1": 3.09, "Mn2": 2.97, "Cu": -0.06}, "spin_polarisation_at_fermi_level_percent": -46, "with_spin_orbit": {"sizes_of_spin_moments_μB": {"Hf": 0.44, "Mn": {"from": 2.96, "to": 3.08}}, "net_spin_moment_μB_per_formula_unit": 5.66}, "without_it_on_the_same_k_points": {"sizes_of_spin_moments_μB": {"Hf": 0.44, "Mn": {"from": 2.95, "to": 3.08}}, "net_spin_moment_μB_per_formula_unit": 5.64}, "list_of_orders": [{"order": "parallel spins", "energy_meV_per_magnetic_atom": 0}, {"order": "spins opposed in none of the Mn1–Mn2 pairs at 3.18 Å, none of the Mn1–Mn1 pairs at 3.29 Å, none of the Mn2–Mn2 pairs at 4.43 Å and all at 4.74 Å", "energy_meV_per_magnetic_atom": 41}, {"order": "spins opposed in half of the Mn1–Mn2 pairs at 3.18 Å, none of the Mn1–Mn1 pairs at 3.29 Å, all of the Mn2–Mn2 pairs at 4.43 Å and all at 4.74 Å", "energy_meV_per_magnetic_atom": 94}, {"order": "spins opposed in all of the Mn1–Mn2 pairs at 3.18 Å, none of the Mn1–Mn1 pairs at 3.29 Å, none of the Mn2–Mn2 pairs at 4.43 Å and none at 4.74 Å", "energy_meV_per_magnetic_atom": 181}]}, "ground_state": {"method": "r²SCAN", "program": "dft", "energy_above_hull_meV_per_atom": 134}, "notes_on_the_results": {"notes": ["By their coarse meshes of k-points, the list's energies can be several meV off.", "The polarisation is averaged over about 0.1 eV, and is negative since it favours the minority spin.", "The search of magnetic orders also led to another form, with space group P2/m and 17.61 Å³ per atom, which is 4 meV per atom lower. That form is ferromagnetic, with moments of up to 3.40 μB within atomic spheres.", "The opposed moments on Hf are too small to count in the order's name, and over 0.5 μB they would make it ferrimagnetic.", "This is the lowest state, but for one that is told of below, found from 16 collinear starts. The list's distances and energies, per Mn, are from rougher runs with fewer k-points, on the structure relaxed from parallel spins. With the two compared states relaxed and with the full k-points, the best other state (spins opposed in half of the Mn1–Mn2 pairs at 3.18 Å, none of Mn1–Mn1 at 3.29 Å, all of Mn2–Mn2 at 4.43 Å and none at 4.74 Å) lies 9.3 meV per Mn higher. The list leaves out further states, from +97 up.", "The best other state, which lay at +97 meV per Mn in the rougher runs, has relaxed into a structure that differs from the ground state's by a strain of up to 7.7% and shifts of up to 0.38 Å. A start with parallel spins that is relaxed from there ends in another form, 4 meV per atom below the one whose results are given here. So the difference between the orders holds a change of structure, and isn't only a coupling of the spins."]}}